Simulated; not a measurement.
{"formula": "C26H22Cu3N8O10", "space_group": "P-1", "property": "Bader charges", "method": {"name": "r²SCAN+rVV10, with Bader's analysis of the density", "program": "our DFT code", "known_error": "In our tests on over 100 crystals, our DFT code's and VASP's mean charges of an element differed by 0.01 e in the median, and by about 0.3 e at most, in perchlorates, where our DFT code's match a calculation with all the electrons."}, "notes": ["Sites are numbered by element in the order of the structure's list, and are given only where an element's atoms differ by 0.05 e or more.", "A Bader charge is not an oxidation state: in a salt it's usually smaller, and in an alloy it also counts how the atoms share the space.", "Our own script averages the atoms' charges, and gives any maximum of the density on a bond between two like atoms of a non-metal or metalloid to those atoms.", "The remaining notes are on the crystal's structure and ground state.", "r²SCAN binds monovalent Cu in oxides too weakly against divalent Cu and the metal, by about 0.1 eV for each Cu atom in our test against measurement. So it makes Cu₂O unstable against CuO and Cu, though the real one is stable.", "Without a U, the gap in r²SCAN+rVV10 of a compound with moments on an open d shell can be several times too narrow.", "r²SCAN+rVV10 can choose the wrong magnetic order, or give one to a crystal that really has none."], "caution": "The crystal's structure or ground state is in some doubt; see the notes after the results.", "values": {"mean_charges_e": {"Cu": 0.97, "C": 0.59, "O": -1.24, "N": -1.31, "H": 0.21}, "charges_of_unlike_sites_e": {"Cu1": 1.21, "Cu2": 0.85, "C1": 0.52, "C2": 0.53, "C3": 0.57, "C4": 0.54, "C5": 1.76, "C6": 0.54, "C7": 1.75, "C8": 0.52, "C9": 0.5, "C10": -0.03, "C11": 0.0, "C12": -0.02, "C13": 0.52, "O1": -1.26, "O2": -1.21, "O3": -1.26, "O4": -1.24, "O5": -1.26, "H1": 0.12, "H2": 0.13, "H3": 0.11, "H4": 0.11, "H5": 0.15, "H6": 0.11, "H7": 0.6, "H8": 0.11, "H9": 0.61, "H10": 0.14, "H11": 0.1}, "mean_basin_volumes_Å3": {"Cu": 12.4, "C": 8.9, "O": 17.3, "N": 12.9, "H": 5.1}}, "structure": {"cell": {"a": 7.758, "b": 9.611, "c": 10.198, "alpha": 107.8, "beta": 110.1, "gamma": 95.16}, "sites": [["Cu", "1a", 0, 0, 0], ["Cu", "2i", 0.1038, 0.7423, 0.3485], ["C", "2i", 0.0227, 0.3599, 0.4523], ["C", "2i", 0.0842, 0.4662, 0.4037], ["C", "2i", 0.1273, 0.4249, 0.9708], ["C", "2i", 0.168, 0.5301, 0.1103], ["C", "2i", 0.186, 0.0955, 0.7552], ["C", "2i", 0.2858, 0.8139, 0.0244], ["C", "2i", 0.3189, 0.2135, 0.1986], ["C", "2i", 0.3348, 0.0406, 0.4619], ["C", "2i", 0.3833, 0.0688, 0.1587], ["C", "2i", 0.3875, 0.0825, 0.82], ["C", "2i", 0.4309, 0.9415, 0.7854], ["C", "2i", 0.4672, 0.793, 0.0836], ["C", "2i", 0.502, 0.1451, 0.5278], ["O", "2i", 0.0656, 0.0106, 0.7665], ["O", "2i", 0.1421, 0.2026, 0.1322], ["O", "2i", 0.1565, 0.1928, 0.6936], ["O", "2i", 0.3751, 0.4906, 0.8073], ["O", "2i", 0.4332, 0.3302, 0.2908], ["N", "2i", 0.0411, 0.6062, 0.1409], ["N", "2i", 0.0612, 0.6075, 0.4499], ["N", "2i", 0.2449, 0.9484, 0.0642], ["N", "2i", 0.33, 0.8936, 0.4332], ["H", "2i", 0.0381, 0.2455, 0.4105], ["H", "2i", 0.1524, 0.4362, 0.3256], ["H", "2i", 0.1695, 0.7219, 0.9438], ["H", "2i", 0.2316, 0.3658, 0.948], ["H", "2i", 0.2002, 0.0713, 0.4283], ["H", "2i", 0.3056, 0.5533, 0.1984], ["H", "2i", 0.3089, 0.3883, 0.7436], ["H", "2i", 0.3235, 0.8408, 0.7128], ["H", "2i", 0.4163, 0.5381, 0.7485], ["H", "2i", 0.4914, 0.6805, 0.0519], ["H", "2i", 0.5024, 0.2625, 0.5467]], "relaxed_in": "r²SCAN+rVV10", "starting_structure": "a measured one from the Crystallography Open Database"}, "ground_state": {"method": "r²SCAN+rVV10", "program": "our DFT code", "energy_above_hull_meV_per_atom": 229, "magnetic_order": "ferromagnetic", "kind_of_order_is_decided_in_this_method": false}, "notes_on_the_results": {"notes": ["The remaining notes are on the crystal's structure and ground state.", "Its volume ends 6% smaller than in the measured structure from which it began.", "The magnetic order is undecided, since the lowest states are too close to rank with confidence. The spins lie 7.8 Å or more apart and hardly couple, so they would be paramagnetic at all but the lowest temperatures."]}, "run_times": {"this_property": ["Our DFT code, r²SCAN+rVV10 single point with Bader charges (69 atoms, 96 k-points, spin-polarised): 3.5 min on 16 vCPUs (AMD EPYC)."]}}